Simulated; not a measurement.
{"formula": "C4H4CaO6", "space_group": "C2/c", "property": "point defect", "of": {"defect": "O vacancy", "site": ["O", "8f", 0.1048, 0.4605, 0.7988]}, "method": {"name": "r²SCAN+rVV10 supercell at one k-point, searched from several starting structures in PBEsol, corrected for its size, and set against HSE06's band edges", "program": "VASP 6.6.1, with our DFT code for the band edges and the permittivity, and pydefect 0.10.1 for the correction", "known_error": "Seven anion vacancies' levels were 0.6 eV from measured ones on average; formation energies were 0.5 eV off for Schottky and Frenkel pairs, nearly all in halides, and a like calculation of neutral oxygen vacancies was 0.8 eV off."}, "notes": ["The remaining notes are on the crystal's structure and ground state.", "The gap in r²SCAN+rVV10 is typically 20 to 30% too narrow, by our tests."], "caution": "Some of these results are doubtful; see the notes after them.", "structure": {"cell": {"a": 17.462, "b": 7.839, "c": 9.404, "beta": 121.6}, "sites": [["Ca", "8f", 0.1249, 0.2308, 0.2989], ["H", "8f", 0.0745, 0.4044, 0.8511], ["H", "8f", 0.1313, 0.1044, 0.9347], ["H", "8f", 0.1549, 0.4186, 0.6509], ["H", "8f", 0.2298, 0.2237, 0.8866], ["C", "8f", 0.0262, 0.305, 0.5317], ["C", "8f", 0.1146, 0.351, 0.6906], ["C", "8f", 0.1656, 0.1863, 0.7763], ["C", "8f", 0.1886, 0.088, 0.6638], ["O", "8f", 0.0329, 0.2305, 0.419], ["O", "8f", 0.0482, 0.3393, 0.9859], ["O", "8f", 0.1048, 0.4605, 0.7988], ["O", "8f", 0.1152, 0.0805, 0.8193], ["O", "8f", 0.1695, 0.0676, 0.1419], ["O", "8f", 0.2261, 0.1683, 0.5999]], "relaxed_in": "r²SCAN+rVV10", "starting_structure": "a measured one from the Crystallography Open Database"}, "values": {"host_band_gap_eV": 6.31, "stable_charges": [2, 0], "transition_levels": [{"charges": "+2/0", "above_valence_band_eV": 1.11, "below_conduction_band_eV": 5.2}], "formation_energy_with_fermi_level_at_valence_band_top_eV": {"+2": -1.85, "0": 0.38}, "formation_energy_with_fermi_level_in_mid_gap_eV": 0.38, "growth_for_these_energies": {"chemical_potentials_from_elements_at_0_K_eV": {"O": -2.08}, "in_equilibrium_with": ["the phases into which the crystal would decompose, in its place", "elemental C", "solid CO₂ from the Materials Project", "solid CaCO₃ from the Materials Project", "solid CaCO₃·6H₂O from the Materials Project"]}}, "ground_state": {"method": "r²SCAN+rVV10", "program": "our DFT code", "energy_above_hull_meV_per_atom": 133, "magnetic_order": "none"}, "notes_on_the_results": {"notes": ["Charges from +2 to −2 were calculated, in a supercell of 120 atoms whose images lie 9.6 Å apart. There, at one mean-value k-point, away from Γ, VASP relaxed eleven defect structures with PBEsol, and then, with r²SCAN+rVV10, the best at each charge that the defect held. A relaxation stops, often at its first step in the second functional, once it is predicted to gain under 4 meV more in the first or 8 meV in the second, and that gain is counted. One that runs out of steps may have up to 50 meV left. The size correction (after Kumagai and Oba) uses a static permittivity of 4.7 to 5.5 by axis. Of three sites it is on the one that is lowest at a charge of 0, by 2.66 and 2.67 eV in PBEsol. Its other charges were started only there, and on another site its levels may differ. Of the six sites that O has, only three were calculated.", "Aligned by the mean electrostatic potential, HSE06's valence-band top lies 0.79 eV below r²SCAN+rVV10's, and its conduction-band bottom 0.56 eV above r²SCAN+rVV10's, whose gap is 4.96 eV with the supercell's settings. Unless it is said below, a deep level stays put while those edges move, so its depth changes by that edge's shift.", "The level (+2/0) takes more than one electron at once (negative U), and there the charge +1 lies 1.07 eV higher.", "At a charge of 0, its nearest H (at first 1.00 Å away) moves about 0.35 Å inwards, and one C and one H have formed a bond of 1.09 Å. At a charge of +2, one H atom nearby moves 1.6 Å towards the site, and then has 1 C at 1.10 Å, while one other H atom moves 1.1 Å away from the site, and 6 atoms have between them formed 2 H–O bonds of 0.99 to 1.14 Å and 1 C–C bond of 1.58 Å.", "By these energies the crystal can't form from H₂ and O₂ at 1000 K and 1 bar (−0.71 eV for H and −1.10 eV for O), so, of the growths that its competing phases allow, the one that needs the least of those gases is taken, whether or not it is the best. These energies put the crystal 133 meV per atom above its competing phases of other formulas, so it is taken as level with them, which narrows the chemical potentials' range or fixes them.", "With the Fermi level at the valence-band top, the formation energy is 0.33 eV at a charge of +1. By these runs that charge is never stable.", "With the Fermi level less than 0.92 eV above the valence-band top its energy is below zero, so it would form until it had pushed the Fermi level back. No growth is in equilibrium with so unstable a crystal. Its own atoms' chemical potentials are on average 0.13 eV higher than those that are used, and one element's may be many times that, which would shift the formation energies, but not the levels.", "Only the nearest neighbours are listed, so longer bonds may be left out. HSE06 often makes so wide a gap too narrow, by a few tenths of an eV or, in the widest, by over 2 eV, so levels may lie further from one edge or both than is given, and one just inside the true gap may be missed. The edges' error also passes into the formation energies of charged states, and of those with a shallow or localised carrier."]}, "run_times": {"this_property": ["Our DFT code, r²SCAN single point, 2 runs (60 atoms): 9 s (24 k-points) and 16 s (72 k-points) on 16 vCPUs (AMD EPYC).", "Our DFT code, r²SCAN single point with band energies, 4 runs (60 atoms): from 12 s (24 k-points, bands at 15 k-points) to 33 s (24 k-points, bands at 64 k-points) on 16 vCPUs, summing to 75 s.", "Our DFT code, HSE06 single point (60 atoms, 16 k-points): 1.9 min on 16 vCPUs (AMD EPYC).", "Our DFT code, r²SCAN DFPT Γ-point phonons, permittivity and Born charges with their ground state (60 atoms, 24 k-points, further k-points of its own for the field's response): 5.1 min on 16 vCPUs (Intel Xeon).", "pydefect, finite-size charge corrections, 10 runs: 2 to 4 s each on 4 vCPUs, summing to 26 s.", "Its runs, timed or not, include those on the perfect crystal, and any on an element, but not those behind its hull of competing phases."]}}